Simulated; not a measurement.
{"subject": "a clean grain boundary", "material": "Cu (fcc)", "boundary": "Σ3 (112)[1-10] symmetric tilt boundary", "method": "Plane-wave PAW DFT in our DFT code, at 0 K, without vibrations or spin–orbit coupling. The cell is a periodic bicrystal of 58 atoms, with two equivalent boundaries about 21 Å apart. r²SCAN relaxed its atoms (to 0.01 eV/Å, from a shaken start in place of the program's test for saddles) and its third vector, with the other two held at r²SCAN's bulk lattice. The boundary's energy is the bicrystal's excess over the perfect crystal, on the same k-points in the plane. The work of separation is the energy to part one boundary into two faces in the same repeat, so it has no plastic work and no larger reconstruction. The faces are as the cut leaves them, and may keep part of the boundary. r²SCAN relaxed the faces on a coarser mesh, and their energy is on the bicrystal's. The values in PBEsol and RPBE are single points on r²SCAN's structures, scaled evenly to each method's own bulk volume. The bicrystal's mesh has 272 k-points, a Gaussian smearing of 0.15 eV is extrapolated to none, and the smooth cutoff's middle is 450 eV in r²SCAN, 450 eV in PBEsol and 450 eV in RPBE. The search for lower electronic states was on for these energies.", "search": "Potentials only proposed the structures. 1,000 trials, many with annealing, varied the grains' slide and the boundary's number of atoms, in repeats of up to 6 coincidence cells. Most ran on the learned potential NEP89, and the learned potential PET-MAD ranked the best. The first two searches, which were independent, ended on the same energy. r²SCAN relaxed 6 candidates, and this is the lowest that ended soundly, or the simplest within 0.003 J/m² plus 0.7% of it. The cut is the weakest that the potential found among 15 flat and wavy ones.", "lab_check": "This sort missed its lab check, of clean boundaries in metals. The median of three of our higher-energy boundaries stood for a polycrystal. The energies were measured hot, and ours are at 0 K. Works of separation are unchecked.", "our_tests": "These are of samples from all our crystals. Of 62 boundaries searched again, about three times as long and from other seeds, 4 fell by 3 to 5% in energy and no other by over 1%. In 30, grains 1.7 times as thick changed the energy by 1.3% on average (at most 6.5%), and the excess volume by 0.03 Å (10% of its mean). Relaxing 13 again, with no symmetry and the program's own tolerances and test for saddles, left 12 within 0.5%, while one grain of the other transformed. On six, VASP's r²SCAN was within 3% of our DFT code's in the work of separation, and in the energy within 4%, or 0.003 J/m² for a twin of 0.02.", "geometry": {"relation": "The upper grain is the lower one turned by 180° about the boundary's normal.", "disorientation_deg": 60, "lower_grain's_directions": {"x": "[1-10]", "y": "[11-1]"}, "r²SCAN_lattice_constants_A": [3.576, 3.576, 3.576], "in_series": ["symmetric tilt about [1-10], at 70.5° (the tilt angle, which is 0° on (001))", "symmetric tilt about [-111], at 60° (the tilt angle, which is 0° on (110))", "the misorientation of the (111) twin, on other planes through [1-10], at 90° (the plane's inclination to (111))"]}, "boundary_energy_J_m2": {"r²SCAN": 0.663, "PBEsol": 0.684, "RPBE": 0.535}, "work_of_separation_J_m2": {"r²SCAN": 2.93, "PBEsol": 3.09, "RPBE": 2.06}, "agreement": "The methods agree on the sign of the boundary's energy, and span 22% of r²SCAN's value. The methods agree on the sign of the work of separation, and span 35% of r²SCAN's value.", "r²SCAN_plain_faces": {"about": "r²SCAN relaxed the perfect crystal's slab, 14 Å thick or more and in its smallest repeat, at the flat cut on this plane that the potential found weakest. Where the grains' planes differ, it's the mean of their two slabs. The work to those faces is the work of that cleaving less the boundary's energy.", "work_of_cleaving_the_perfect_crystal_J_m2": 3.59, "work_of_separation_to_those_faces_J_m2": 2.92}, "r²SCAN_form": {"about": "A bond joins atoms within 3.05 Å. An atom is disturbed if its nearest shells, of twelve or more atoms, lie, as a root mean square, over a tenth of the shortest bond from their places in either grain. A hole's radius is the distance from its middle to the nearest nucleus. Counts are for one boundary.", "excess_volume_A3_per_A2": 0.1, "repeat_in_coincidence_cells": 1, "repeat's_area_A2": 15.7, "the_boundary's_plane_is": "no mirror or glide plane", "disturbed_atoms_per_nm2": 57.5, "net_bonds_missing_per_nm2": 6.4, "bonds_cut_in_separation_per_nm2": 57.5, "shortest_distances_A": {"bicrystal": {"Cu–Cu": 2.41}, "bulk": {"Cu–Cu": 2.53}}, "roomiest_hole's_radius_A": {"bicrystal": 1.91, "bulk": 1.79}}, "r²SCAN_sites": {"about": "The 12 most disturbed of the boundary's unlike sites, and then the bulk's.", "columns": ["element", "height_over_the_boundary_A", "in_each_repeat", "bonds", "shortest_bond_A", "mean_bond_A", "voronoi_volume_A3", "bader_charge_e"], "rows": [["Cu", -0.14, 1, 11, 2.41, 2.51, 11.7, 0.0], ["Cu", -1.11, 1, 11, 2.45, 2.5, 11.6, -0.01], ["Cu", 0.92, 1, 12, 2.42, 2.51, 11.0, -0.03], ["Cu", -2.53, 1, 11, 2.41, 2.51, 11.7, 0.0], ["Cu", 0.87, 1, 12, 2.44, 2.58, 12.0, 0.03], ["Cu", -1.56, 1, 13, 2.51, 2.6, 12.1, 0.02], ["Cu", 2.96, 1, 11, 2.42, 2.47, 11.0, -0.03], ["Cu", 2.03, 1, 12, 2.48, 2.52, 11.3, 0.0], ["Cu", 3.25, 1, 13, 2.46, 2.61, 12.0, 0.03], ["Cu", 4.22, 1, 12, 2.47, 2.52, 11.4, 0.0], ["Cu", 5.03, 1, 12, 2.43, 2.52, 11.2, -0.01], ["Cu", 5.57, 1, 12, 2.47, 2.55, 11.7, 0.01], ["Cu", "bulk", null, 12, 2.53, 2.53, 11.4, 0.0]]}, "r²SCAN_other_forms": [{"repeat_in_coincidence_cells": 2, "boundary_energy_J_m2": 0.715, "excess_volume_A3_per_A2": 0.08}], "r²SCAN_structure": {"about": "The relaxed bicrystal, in Cartesian Å. One boundary lies at z = 21.27, and the other at about 0.", "cell": [[2.528, 0.0, 0.0], [0.0, 6.193, 0.0], [0.0, 0.0, 42.538]], "atoms": ["Cu 1.26 4.15 0.87", "Cu 0.00 0.06 0.92", "Cu 0.00 2.32 2.03", "Cu 1.26 0.37 2.96", "Cu 0.00 4.48 3.25", "Cu 1.26 2.51 4.22", "Cu 0.00 0.45 5.03", "Cu 1.26 4.58 5.57", "Cu 0.00 2.54 6.40", "Cu 1.26 0.46 7.16", "Cu 0.00 4.59 7.81", "Cu 1.26 2.53 8.59", "Cu 0.00 0.46 9.33", "Cu 1.26 4.59 10.02", "Cu 0.00 2.53 10.78", "Cu 1.26 0.47 11.51", "Cu 0.00 4.59 12.22", "Cu 1.26 2.53 12.97", "Cu 0.00 0.47 13.69", "Cu 1.26 4.59 14.41", "Cu 0.00 2.53 15.18", "Cu 1.26 0.47 15.87", "Cu 0.00 4.59 16.58", "Cu 1.26 2.53 17.41", "Cu 0.00 0.47 18.04", "Cu 1.26 4.59 18.74", "Cu 0.00 2.56 19.71", "Cu 1.26 0.44 20.16", "Cu 1.26 4.27 21.13", "Cu 1.26 2.04 22.14", "Cu 0.00 6.13 22.19", "Cu 0.00 3.87 23.30", "Cu 1.26 5.82 24.23", "Cu 0.00 1.72 24.52", "Cu 1.26 3.69 25.48", "Cu 0.00 5.75 26.30", "Cu 1.26 1.62 26.84", "Cu 0.00 3.66 27.67", "Cu 1.26 5.73 28.43", "Cu 0.00 1.60 29.08", "Cu 1.26 3.66 29.86", "Cu 0.00 5.73 30.60", "Cu 1.26 1.60 31.29", "Cu 0.00 3.66 32.05", "Cu 1.26 5.73 32.78", "Cu 0.00 1.60 33.49", "Cu 1.26 3.66 34.24", "Cu 0.00 5.73 34.96", "Cu 1.26 1.60 35.67", "Cu 0.00 3.67 36.45", "Cu 1.26 5.73 37.14", "Cu 0.00 1.60 37.85", "Cu 1.26 3.67 38.68", "Cu 0.00 5.72 39.30", "Cu 1.26 1.60 40.01", "Cu 0.00 3.63 40.98", "Cu 1.26 5.76 41.42", "Cu 1.26 1.93 42.40"]}, "run_times": ["search for the boundary's low forms, on the learned potential NEP89 (in LAMMPS) and the learned potential PET-MAD, 2 runs: 458 to 724 s each on 16 vCPUs (AMD EPYC).", "r²SCAN relaxation of the bulk, in our DFT code (1 atoms): 13 s on 16 vCPUs (AMD EPYC).", "r²SCAN relaxation of one form of the boundary, with single points of it and of the perfect crystal, in our DFT code, 6 runs (56 to 116 atoms): 217 to 489 s each on 16 vCPUs (AMD EPYC).", "search for the boundary's lowest vacancy and self-interstitial, on the search's potentials (232 atoms): 210 s on 16 vCPUs (AMD EPYC).", "r²SCAN relaxation of the boundary's supercell, in our DFT code, 2 runs (232 atoms): 87 to 176 s each on 32 vCPUs (AMD EPYC).", "search for the weakest cut, on the learned potential PET-MAD (58 atoms): 30 s on 16 vCPUs (Intel Xeon).", "r²SCAN relaxation and single point of the cleaved cell, in our DFT code (58 atoms): 771 s on 16 vCPUs (AMD EPYC).", "r²SCAN single points of the bicrystal and the perfect crystal, in our DFT code, 2 runs (29 to 112 atoms): 51 to 72 s each on one H100.", "PBEsol relaxation of the bulk, in our DFT code (1 atoms): 12 s on 16 vCPUs (AMD EPYC).", "PBEsol single points of the bicrystal and the perfect crystal, in our DFT code (29 atoms): 43 s on one H100.", "PBEsol single point of the cleaved cell, in our DFT code (58 atoms): 282 s on 16 vCPUs (AMD EPYC).", "RPBE relaxation of the bulk, in our DFT code (1 atoms): 13 s on 16 vCPUs (AMD EPYC).", "RPBE single points of the bicrystal and the perfect crystal, in our DFT code (29 atoms): 40 s on one H100.", "RPBE single point of the cleaved cell, in our DFT code (58 atoms): 288 s on 16 vCPUs (AMD EPYC).", "search for the perfect crystal's weakest flat cut, on the learned potential PET-MAD (20 atoms): 24 s on 8 vCPUs (AMD EPYC).", "r²SCAN relaxation and single point of the cleaved cell, in our DFT code (20 atoms): 172 s on 8 vCPUs (AMD EPYC 9755).", "r²SCAN relaxation with no symmetry, at the program's own tolerances, in our DFT code (58 atoms): 646 s on 32 vCPUs (AMD EPYC)."]}